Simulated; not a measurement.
{"formula": "AgClF2", "space_group": "P-1", "property": "magnetic ground state among collinear orders", "method": {"name": "r²SCAN+rVV10", "program": "dft", "known_error": "On insulators without a U in our tests, it told rightly whether a magnet has a net moment or is an antiferromagnet in 124 of 135, missed measured ordered moments by 0.4 μB on average, and gave an order to 9 of 22 that really have none. Its competing phases and elements may have used any of our builds. Put on one zero, their energies agreed within 0.13 meV per atom in nine of ten, but about one magnetic run in fifty ended in another state."}, "notes": ["The moments are spins alone, and a site's is that within a sphere whose radius is about 0.4 of its atom's shortest bond.", "Without a U, the gap in r²SCAN+rVV10 of a compound with moments on an open d shell can be several times too narrow."], "caution": "Some of these results are doubtful; see the notes after them.", "values": {"magnetic_order": "antiferromagnetic", "kind_of_order_is_decided_in_this_method": true, "net_moment_μB_per_formula_unit": 0.0, "site_moments_μB": {"Ag": [0.5, -0.5]}, "list_of_orders": [{"order": "the ground state's order (spins opposed in all of the Ag–Ag pairs at 3.32 Å, half at 3.76 Å and all at 6.99 Å)", "energy_meV_per_magnetic_atom": -49}, {"order": "spins opposed in all of the Ag–Ag pairs at 3.32 Å, half at 3.76 Å and none at 6.99 Å", "energy_meV_per_magnetic_atom": -49}, {"order": "spins opposed in half of the Ag–Ag pairs at 3.32 Å, 1/4 at 3.76 Å and all at 6.99 Å", "energy_meV_per_magnetic_atom": -30}, {"order": "spins opposed in half of the Ag–Ag pairs at 3.32 Å, 3/4 at 3.76 Å and all at 6.99 Å", "energy_meV_per_magnetic_atom": -28}, {"order": "parallel spins", "energy_meV_per_magnetic_atom": 0}]}, "structure": {"cell": {"a": 3.76, "b": 6.024, "c": 7.694, "alpha": 107.32, "beta": 101.09, "gamma": 98.03}, "sites": [["Ag", "2i", 0.2453, 0.2458, 0.4901], ["Cl", "2i", 0.3969, 0.906, 0.0727], ["F", "2i", 0.1469, 0.8684, 0.3764], ["F", "2i", 0.3501, 0.6136, 0.6277]], "relaxed_in": "r²SCAN+rVV10", "starting_structure": "a calculated one from the Alexandria database"}, "ground_state": {"method": "r²SCAN+rVV10", "program": "dft", "energy_above_hull_meV_per_atom": 104}, "notes_on_the_results": {"notes": ["By their coarse meshes of k-points, the list's energies can be several meV off.", "Spins are opposed in all of the Ag–Ag pairs at 3.32 Å and in half at 3.76 Å. The spins form alternating (010) layers, 2.9 Å apart.", "This is the lowest state found from 31 collinear starts. The list's distances and energies, per Ag, are from rougher runs with fewer k-points, on one structure close to the final one. With the two compared states relaxed and with the full k-points, this state lies 28 meV per Ag below parallel spins. The list leaves out further states, from −22 up."]}}